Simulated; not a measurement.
{"series": "CH2NCH* → CH2* + HCN*, on the clean faces of conductors", "what_changes": "the face", "about": "These values are gathered from the members' own records, and the series may have further members that aren't given here. A pair of members is compared in the methods that have both. The methods disagree on it if two put it in opposite orders, each by more than any stated margin, and it's otherwise too close to tell if one is within that margin. Signs are counted likewise. A percentage is null where the mean size is within the margin. Agreement between methods doesn't show that they're right.", "quantities": [{"quantity": "the reaction's energy, in eV", "methods_and_checks": ["Plane-wave PAW DFT. rev-vdW-DF2 made the structures and vibrations, from starts that learned potentials proposed, and r²SCAN+rVV10, optB88-vdW and RPBE are single points on those structures. optB88-vdW is close kin to rev-vdW-DF2, so their agreement shows little, and RPBE has no dispersion, so it binds large fragments too weakly. A star marks what is adsorbed. Each fragment is alone in its cell on a clean face, where a film that grows is crowded and rough. Energies are electronic, with no zero-point energy unless they say so. Against 9 binding energies of H, O and small molecules on Ru, Rh and Ir, derived from measurements, the mean absolute error was 0.33 eV (29% of the mean size) in rev-vdW-DF2, 0.49 (43%) in r²SCAN+rVV10, 0.33 (29%) in optB88-vdW and 0.29 (25%) in RPBE. In rev-vdW-DF2, all of them were too strong. RPBE's error is mostly that of NH₃ and two alkanes, which it binds too weakly or not at all. In rev-vdW-DF2, 7 differences between them of over 0.2 eV (0.61 on average) were 25% off, and 100% had the right sign. So rev-vdW-DF2 missed our pass mark (0.2 eV and 25%, with differences under 50% off and 85% right in sign). Trends between faces are barely tested. No measured case had a halogen, a precursor or a large ligand, or was on Mo or a compound."], "members": [{"member": "HfN(100)", "rev-vdW-DF2": -0.11, "r²SCAN+rVV10": -0.41, "optB88-vdW": -0.22, "RPBE": -0.2}, {"member": "NiSi(010)", "rev-vdW-DF2": -0.22, "r²SCAN+rVV10": -0.37, "optB88-vdW": -0.31, "RPBE": -0.41}, {"member": "Ni₂Al₃(10-11)", "rev-vdW-DF2": -0.8, "r²SCAN+rVV10": -0.92, "optB88-vdW": -0.92, "RPBE": -0.72}], "agreement": {"margin": 0.05, "all methods but RPBE": {"on_each_member's_sign": {"agree": 3, "disagree": 0}, "on_each_pair's_order": {"agree": 2, "disagree": 0, "too_close_to_tell": 1}}, "all methods": {"on_each_member's_sign": {"agree": 3, "disagree": 0}, "on_each_pair's_order": {"agree": 2, "disagree": 0, "too_close_to_tell": 1}}, "r²SCAN+rVV10 against rev-vdW-DF2": {"on_each_member's_sign": {"agree": 3, "disagree": 0}, "on_each_pair's_order": {"agree": 2, "disagree": 0, "too_close_to_tell": 1}, "mean_difference": -0.19, "mean_absolute_difference_as_percent_of_the_mean_size": 50.4, "mean_absolute_difference_in_changes_between_members_as_percent_of_their_mean_size": 26.1}, "optB88-vdW against rev-vdW-DF2": {"on_each_member's_sign": {"agree": 3, "disagree": 0}, "on_each_pair's_order": {"agree": 3, "disagree": 0}, "mean_difference": -0.107, "mean_absolute_difference_as_percent_of_the_mean_size": 28.3, "mean_absolute_difference_in_changes_between_members_as_percent_of_their_mean_size": 4.3}, "RPBE against rev-vdW-DF2": {"on_each_member's_sign": {"agree": 3, "disagree": 0}, "on_each_pair's_order": {"agree": 3, "disagree": 0}, "mean_difference": -0.0667, "mean_absolute_difference_as_percent_of_the_mean_size": 31.9, "mean_absolute_difference_in_changes_between_members_as_percent_of_their_mean_size": 39.1}}}, {"quantity": "the barrier, as the rise from the reactants to the highest of them, the top and the products, in eV", "methods_and_checks": ["Plane-wave PAW DFT. rev-vdW-DF2 made the structures and vibrations, from starts that learned potentials proposed, and r²SCAN+rVV10, optB88-vdW and RPBE are single points on those structures. optB88-vdW is close kin to rev-vdW-DF2, so their agreement shows little, and RPBE has no dispersion, so it binds large fragments too weakly. A star marks what is adsorbed. Each fragment is alone in its cell on a clean face, where a film that grows is crowded and rough. Energies are electronic, with no zero-point energy unless they say so. Against 15 barriers of small molecules on Ru, Rh, Ir and NiAl, derived from measurements (three are those of functionals that match molecular beams, one of them RPBE), the mean absolute error was 0.41 eV (46% of the mean size) in rev-vdW-DF2, 0.50 (55%) in r²SCAN+rVV10, 0.35 (39%) in optB88-vdW and 0.16 (18%) in RPBE. On average rev-vdW-DF2 put the 7 from the gas 0.56 eV (77%) too low, the 5 splittings on the surface 0.29 eV (31%) too low and the 3 recombinations 0.28 eV (22%) too high. In rev-vdW-DF2, 29 differences between them of over 0.2 eV (0.87 on average) were 58% off, and 86% had the right sign. So rev-vdW-DF2 missed our pass mark (0.2 eV and 25%, with differences under 50% off and 85% right in sign). RPBE met it. Trends between faces are barely tested. No measured case had a halogen, a precursor or a large ligand, or was on Mo or a silicide."], "members": [{"member": "HfN(100)", "rev-vdW-DF2": 0.81, "r²SCAN+rVV10": 0.72, "optB88-vdW": 0.75, "RPBE": 0.82}, {"member": "NiSi(010)", "rev-vdW-DF2": 1.29, "r²SCAN+rVV10": 1.33, "optB88-vdW": 1.2, "RPBE": 1.18}, {"member": "Ni₂Al₃(10-11)", "rev-vdW-DF2": 1.01, "r²SCAN+rVV10": 0.99, "optB88-vdW": 0.96, "RPBE": 1.16}], "agreement": {"margin": 0.05, "all methods but RPBE": {"on_each_member's_sign": {"agree": 3, "disagree": 0}, "on_each_pair's_order": {"agree": 3, "disagree": 0}}, "all methods": {"on_each_member's_sign": {"agree": 3, "disagree": 0}, "on_each_pair's_order": {"agree": 2, "disagree": 0, "too_close_to_tell": 1}}, "r²SCAN+rVV10 against rev-vdW-DF2": {"on_each_member's_sign": {"agree": 3, "disagree": 0}, "on_each_pair's_order": {"agree": 3, "disagree": 0}, "mean_difference": -0.0233, "mean_absolute_difference_as_percent_of_the_mean_size": 4.8, "mean_absolute_difference_in_changes_between_members_as_percent_of_their_mean_size": 27.1}, "optB88-vdW against rev-vdW-DF2": {"on_each_member's_sign": {"agree": 3, "disagree": 0}, "on_each_pair's_order": {"agree": 3, "disagree": 0}, "mean_difference": -0.0667, "mean_absolute_difference_as_percent_of_the_mean_size": 6.4, "mean_absolute_difference_in_changes_between_members_as_percent_of_their_mean_size": 8.3}, "RPBE against rev-vdW-DF2": {"on_each_member's_sign": {"agree": 3, "disagree": 0}, "on_each_pair's_order": {"agree": 2, "disagree": 0, "too_close_to_tell": 1}, "mean_difference": 0.0167, "mean_absolute_difference_as_percent_of_the_mean_size": 8.7, "mean_absolute_difference_in_changes_between_members_as_percent_of_their_mean_size": 54.2}}}]}